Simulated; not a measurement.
{"formula": "Ba2CaBi2", "space_group": "Cmc2_1", "property": "point defect", "of": {"defect": "La on Ca's site"}, "method": {"name": "r²SCAN+rVV10 supercell at one k-point, searched from several starting structures in PBEsol, corrected for its size, and set against HSE06's band edges", "program": "VASP 6.6.1, with our DFT code for the band edges and the permittivity, and pydefect 0.10.1 for the correction"}, "notes": ["Charges from +1 to −3 were calculated, in a supercell of 50 atoms whose images lie 13.2 Å apart. There, at one mean-value k-point, away from Γ, VASP relaxed 20 defect structures with PBEsol, and then, with r²SCAN+rVV10, the best at each charge that the defect held. A relaxation stops, often at its first step in the second functional, once it is predicted to gain under 4 meV more in the first or 8 meV in the second, and that gain is counted. One that runs out of steps may have up to 50 meV left. The size correction (after Kumagai and Oba) uses a static permittivity of 14.4 to 15.3 by axis.", "Only the nearest neighbours are listed, so longer bonds may be left out.", "The remaining notes are on the crystal's structure and ground state.", "Without spin–orbit coupling, the gap in r²SCAN+rVV10 of a compound of Pb, Bi or Po can be far wider than the real one, as it is in PbTe and Bi₂Te₃.", "With spin–orbit coupling a gap in r²SCAN+rVV10 is usually too narrow, so it needn't be nearer the real one than the gap without."], "caution": "Some of these results are doubtful; see the notes after them.", "structure": {"cell": {"a": 5.169, "b": 19.292, "c": 8.694}, "sites": [["Ba", "4a", 0, 0.0361, 0], ["Ba", "4a", 0, 0.2018, 0.3338], ["Ca", "4a", 0, 0.404, 0.1521], ["Bi", "4a", 0, 0.1762, 0.7428], ["Bi", "4a", 0, 0.438, 0.7903]], "relaxed_in": "r²SCAN+rVV10", "starting_structure": "a calculated one from the Alexandria database"}, "values": {"host_band_gap_eV": 1.36, "stable_charges": [1, 0], "transition_levels": [{"charges": "+1/0", "above_valence_band_eV": 1.34, "below_conduction_band_eV": 0.02, "kind": "shallow donor"}], "formation_energy_with_fermi_level_at_valence_band_top_eV": {"+1": 0.04, "0": 1.38}, "formation_energy_with_fermi_level_in_mid_gap_eV": 0.72, "growth_for_these_energies": {"favours_the_defect": "most", "chemical_potentials_from_elements_at_0_K_eV": {"La": -1.18, "Ca": -0.72}, "in_equilibrium_with": ["solid Ba₃Bi₂ (structure by analogy)", "solid BaCa₂Bi₂ (structure by analogy)", "solid Ba₅Bi₃ from the Materials Project", "solid Ba₃LaBi₃ from our own calculations"]}}, "ground_state": {"method": "r²SCAN+rVV10", "program": "our DFT code", "energy_above_hull_meV_per_atom": 1, "magnetic_order": "none"}, "notes_on_the_results": {"notes": ["Aligned by the mean electrostatic potential, HSE06's valence-band top lies 0.15 eV below r²SCAN+rVV10's, and its conduction-band bottom 0.11 eV above r²SCAN+rVV10's, whose gap is 1.11 eV with the supercell's settings. These values leave out spin–orbit coupling, which narrows the ground state's gap by 0.37 eV. Unless it is said below, a deep level stays put while those edges move, so its depth changes by that edge's shift.", "The level (+1/0) is shallow: no deeper state of its electron was found by a search that began in PBEsol, and a hydrogen-like model with a calculated band mass of 0.35 free-electron masses binds it by roughly 0.022 eV.", "At a charge of +1, it has 4 Bi at 3.15 to 3.24 Å, where Ca had 4 Bi at 3.11 to 3.28 Å.", "These energies put the crystal 1 meV per atom above its competing phases of other formulas, which is within the functional's error, so it is taken as level with them, which narrows the chemical potentials' range or fixes them.", "Where La has a partly filled d or f shell, its levels are less sure, since r²SCAN misplaces such a shell. At a charge of −1 the extra electrons spread widely from each of the search's usual starting structures that settled in PBEsol, whose conduction band lies too low. So four distorted starting structures were relaxed again at a k-point where that band lies 0.19 eV higher. None gave a settled structure with those electrons localised in the gap. A DX centre isn't ruled out.", "With the Fermi level at the valence-band top, the formation energy is 3.15 eV at a charge of −1 and 7.16 eV at −3. By these runs those charges are never stable, and in a larger cell the defect may not keep them."], "on_the_method": {"known_error": "Twenty donors' levels were 0.15 eV from measured ones on average, but the seven deeper than 0.1 eV were 0.4 off and the worst 1.4; formation energies were 0.5 eV off for Schottky and Frenkel pairs, nearly all in halides, and a like calculation of neutral oxygen vacancies was 0.8 eV off."}}, "run_times": {"this_property": ["Our DFT code, r²SCAN single point, 2 runs (10 atoms): 14 s (24 k-points) and 33 s (120 k-points) on 4 vCPUs (AMD EPYC).", "Our DFT code, r²SCAN single point with band energies, 2 runs (10 atoms, 24 k-points): 16 s (bands at 8 k-points) and 36 s (bands at 49 k-points) on 4 vCPUs (AMD EPYC).", "Our DFT code, HSE06 single point with band energies (10 atoms, 48 k-points, bands at 1 k-point): 1.8 min on 32 vCPUs (AMD EPYC).", "Our DFT code, r²SCAN single point with band energies (10 atoms, 48 k-points, bands at 4 k-points): 19 s on 4 vCPUs (AMD EPYC).", "Our DFT code, r²SCAN DFPT Γ-point phonons, permittivity and Born charges with their ground state (10 atoms, 48 k-points, 324-point k-mesh for the density and further k-points of its own for the field's response): 2.6 min on 16 vCPUs (AMD EPYC).", "pydefect, finite-size charge corrections, 22 runs: 2 to 4 s each on 4 vCPUs (AMD EPYC), summing to 51 s.", "Its runs, timed or not, include those on the perfect crystal, and any on an element, but not those behind its hull of competing phases."]}}